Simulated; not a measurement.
{"material": "amorphous SiO₂/largely crystalline HfO₂ with an oxide layer of 50% Ge and 50% Sr", "family": "dipole layers between amorphous silica and largely crystalline hafnia", "design": {"dopant": "Ge", "codopant": "Sr", "share": 50}, "added_cations_1e14_per_cm2": {"Ge": 3.63, "Sr": 3.63}, "method": "Learned potentials made this structure. NEP89 quenched the two films, and PET-MAD relaxed them, and then, with every mass set to 25 u, melted the middle of the stack at 5000 K, held it at 3200 K for 4.5 ps, cooled it to 1400 K in 9 ps and then to 100 K, and relaxed it. r²SCAN at 500 eV (PAW, Γ point, dipole correction) then relaxed it for up to 12 steps, towards 0.12 eV/Å. Atoms tagged 0 stayed where the potentials put them, and those tagged 2 moved as one body. The undoped stacks' and crystalline oxides' values were calculated beforehand in the DFT code, with the same PAW files. A threshold shift is the vacuum step of a blank, which is the same stack with a layer of HfO₂, less this stack's.", "check_against_measurements": "This method missed its check: for six elements, differences between mean shifts were 0.32 V off, where 0.25 was allowed and predicting no change gives 0.44. That supports a large change's direction, and not its size. The other quantities are unchecked. No measured shift was compared for Ge. Measured with Sr alone, in other stacks: the most negative of five caps of unknown dose (Kirsch et al., Applied Physics Letters, 2008), whose shifts were 0.25 to 0.6 V in size (Sivasubramani et al., VLSI Symposium 2007).", "limits": "There is no silicon channel, gate metal or fixed charge, and the layer was put at the interface by hand. The potentials have no explicit long-range electrostatics. PET-MAD's energies favour large dipoles more than r²SCAN's do, so it probably exaggerates differences between layers. The slab's free faces can set its gap. The melt's height is fixed by an assumed volume for each oxide, which the added thickness mostly repeats.", "note": "This is one small glass. Its step scatters from glass to glass by 0.6 to 1.2 V, depending on the layer, so only the mean of many is a prediction. A state's shares are as the DFT code divides it among the atoms, and another division would give other shares.", "zero_of_the_shifts": "The blank only adds HfO₂ to HfO₂, which should shift nothing, yet its vacuum step lies 0.26 ± 0.05 V from that of the stack with no layer, for an unknown cause. So the zero of these shifts is unsure by about that much, and those from the blank were mostly more negative than the measured ones.", "threshold_shift_of_all_cells_V": {"mean": -0.64, "standard_error": 0.074, "cells": 128, "mean_from_the_stack_with_no_layer": -0.375}, "r2SCAN": {"vacuum_step_hafnia_less_silica_eV": -1.69, "slab_gap_eV": 2.231, "highest_filled_state_shares": {"O": 0.95, "Si": 0.05, "Hf": 0.0, "Ge": 0.0, "Sr": 0.01}, "lowest_empty_state_shares": {"O": 0.55, "Si": 0.03, "Hf": 0.08, "Ge": 0.31, "Sr": 0.03}, "threshold_shift_V": 0.301, "largest_force_left_eV_per_angstrom": 0.036, "dopants": {"Ge": {"effective_coordination_number": 4.28, "oxygen_bond_angstrom": 1.803, "share_of_its_oxygens_on_Si": 0.33, "share_of_its_oxygens_on_Hf": 0.53}, "Sr": {"effective_coordination_number": 4.89, "oxygen_bond_angstrom": 2.455, "share_of_its_oxygens_on_Si": 0.71, "share_of_its_oxygens_on_Hf": 0.29}}, "Si_O_Si_bridges": 42, "oxygens_on_one_Si": 12, "O_O_bonds": 0}, "structure_from_the_learned_potentials": {"cell_angstrom": [10.5, 10.5, 29.0], "elements": "O O O Si O O Si Si O O O O O O Si O O Si Si O O O Si O O Si Si Si Si O O O Si Si O O O O O O O O O Si O Si O O O O O O Si Si Si O Si O Si O Si O O Si O Si Si O O O O O O O Hf O O O Hf O O O Hf O O O O Hf Hf Hf O Hf Hf Hf O Hf Hf O Hf O Hf Hf O O O Hf Hf O O O O O Hf O O O Hf O O O Hf Hf O Hf O Hf Hf O O O O O O O O O Hf O O O O O O O Ge Sr O O O Sr O O O Ge Ge O O Ge Sr O O O O Sr", "tags": "00101011101100111000011000001111010101111000110011001100011111110000110021212221121112122211212111211121221221111212221222212111111222112222121211111111111111111111", "positions_angstrom": [[1.993, 1.491, 8.862], [4.124, 2.274, 7.465], [0.532, 6.744, 12.141], [9.264, 4.665, 5.941], [10.029, 9.22, 12.388], [5.684, 2.677, 5.434], [4.889, 9.899, 9.478], [3.708, 4.104, 11.238], [8.301, 0.642, 10.4], [8.797, 4.752, 7.496], [4.043, 0.207, 12.638], [0.85, 5.757, 9.705], [2.145, 7.383, 7.925], [10.11, 0.345, 8.618], [6.611, 5.268, 10.951], [8.504, 8.667, 9.826], [3.459, 3.414, 9.784], [0.971, 0.713, 7.855], [4.201, 2.12, 5.859], [4.209, 0.537, 5.497], [8.827, 8.846, 5.95], [3.855, 2.926, 12.356], [8.74, 10.154, 9.173], [0.707, 1.694, 6.572], [6.186, 9.282, 5.93], [2.077, 8.446, 6.693], [9.853, 7.606, 6.26], [4.667, 9.713, 6.318], [3.725, 1.65, 13.361], [2.124, 8.838, 12.295], [7.017, 6.855, 11.159], [6.886, 4.823, 9.41], [0.854, 7.152, 8.89], [7.061, 5.062, 13.931], [7.365, 2.613, 7.564], [5.053, 4.982, 11.175], [4.688, 10.034, 7.907], [3.475, 9.793, 10.225], [3.148, 6.608, 15.115], [0.772, 8.324, 10.049], [1.689, 0.817, 11.73], [10.065, 7.369, 7.887], [2.804, 2.816, 5.286], [7.881, 3.848, 8.482], [5.706, 0.641, 10.192], [6.92, 0.531, 11.262], [1.689, 9.894, 7.297], [1.978, 3.761, 7.563], [0.2, 4.125, 11.848], [4.83, 4.943, 16.398], [3.549, 8.567, 6.017], [7.71, 10.076, 7.954], [2.791, 10.189, 11.648], [0.963, 5.386, 11.342], [2.926, 2.761, 8.432], [8.186, 3.61, 5.268], [1.425, 3.113, 6.178], [5.791, 8.552, 9.634], [7.096, 8.314, 10.542], [6.906, 9.44, 11.777], [4.732, 6.291, 15.486], [7.306, 4.741, 12.353], [6.966, 1.565, 12.486], [0.634, 8.303, 11.709], [9.304, 6.249, 5.524], [7.235, 2.443, 5.942], [7.643, 9.903, 6.343], [7.726, 0.898, 5.652], [8.816, 3.186, 9.554], [2.576, 5.168, 11.591], [0.268, 4.088, 5.607], [0.856, 7.983, 5.709], [8.388, 4.746, 23.68], [6.967, 8.279, 19.666], [1.844, 2.993, 23.304], [9.234, 5.158, 16.644], [8.386, 1.246, 23.675], [0.372, 9.994, 21.918], [9.759, 8.243, 22.205], [4.25, 1.21, 20.063], [4.474, 9.987, 18.081], [0.37, 2.995, 21.917], [5.65, 8.255, 18.122], [5.579, 5.843, 14.122], [9.412, 2.83, 18.115], [3.095, 10.001, 21.721], [1.747, 8.259, 19.967], [1.845, 9.994, 23.306], [1.845, 6.492, 23.3], [7.095, 6.493, 23.308], [4.144, 2.821, 18.094], [2.72, 2.994, 19.586], [4.511, 8.246, 22.202], [2.934, 9.998, 19.589], [3.139, 8.246, 23.672], [8.132, 9.961, 19.668], [8.372, 6.518, 19.54], [7.037, 10.273, 17.657], [7.091, 2.993, 23.304], [9.507, 8.33, 20.098], [8.096, 3.022, 19.586], [0.091, 4.51, 18.014], [0.696, 1.245, 23.732], [2.237, 7.274, 17.754], [3.139, 4.743, 23.67], [9.758, 1.244, 22.205], [0.236, 1.162, 18.297], [5.948, 8.248, 23.732], [5.621, 2.993, 21.914], [4.267, 8.33, 20.012], [9.5, 1.156, 20.01], [4.758, 6.497, 18.429], [5.55, 1.223, 18.49], [3.097, 6.495, 21.716], [8.472, 8.665, 15.654], [5.623, 6.496, 21.918], [4.506, 1.243, 22.204], [0.698, 4.747, 23.73], [7.374, 0.53, 15.026], [8.346, 9.994, 21.721], [7.094, 9.994, 23.304], [9.757, 4.744, 22.205], [8.389, 8.244, 23.678], [5.41, 4.528, 18.332], [0.698, 8.241, 23.731], [3.036, 6.565, 19.597], [0.449, 8.331, 18.45], [1.553, 10.046, 18.01], [9.446, 9.788, 18.089], [1.705, 1.238, 19.854], [7.032, 4.917, 19.491], [8.345, 6.494, 21.722], [0.373, 6.493, 21.91], [5.946, 4.744, 23.729], [6.946, 1.17, 19.91], [9.464, 4.631, 20.019], [4.51, 4.744, 22.2], [5.945, 1.243, 23.731], [3.092, 2.99, 21.717], [3.137, 1.246, 23.68], [4.229, 4.621, 20.034], [8.343, 2.998, 21.72], [1.801, 4.856, 19.351], [5.625, 9.995, 21.912], [6.7, 1.933, 14.204], [0.638, 0.024, 14.035], [1.429, 2.763, 17.865], [10.167, 6.494, 18.558], [1.394, 4.939, 16.42], [6.757, 8.47, 14.028], [2.452, 1.626, 14.325], [6.66, 2.887, 18.041], [7.174, 3.573, 14.633], [8.452, 10.288, 16.424], [1.744, 6.602, 16.194], [8.001, 6.269, 14.58], [5.389, 7.674, 16.061], [8.804, 6.799, 16.173], [2.993, 3.236, 15.945], [9.892, 0.784, 16.202], [4.966, 1.894, 14.478], [7.658, 7.086, 17.597], [0.223, 7.562, 16.115], [10.398, 2.168, 10.788]]}, "structure_after_r2SCAN": {"cell_angstrom": [10.5, 10.5, 29.0], "elements": "O O O Si O O Si Si O O O O O O Si O O Si Si O O O Si O O Si Si Si Si O O O Si Si O O O O O O O O O Si O Si O O O O O O Si Si Si O Si O Si O Si O O Si O Si Si O O O O O O O Hf O O O Hf O O O Hf O O O O Hf Hf Hf O Hf Hf Hf O Hf Hf O Hf O Hf Hf O O O Hf Hf O O O O O Hf O O O Hf O O O Hf Hf O Hf O Hf Hf O O O O O O O O O Hf O O O O O O O Ge Sr O O O Sr O O O Ge Ge O O Ge Sr O O O O Sr", "tags": "00101011101100111000011000001111010101111000110011001100011111110000110021212221121112122211212111211121221221111212221222212111111222112222121211111111111111111111", "positions_angstrom": [[1.993, 1.491, 8.862], [4.124, 2.274, 7.465], [0.576, 6.668, 12.134], [9.264, 4.665, 5.941], [9.991, 9.084, 12.405], [5.684, 2.677, 5.434], [4.893, 9.804, 9.454], [3.77, 4.061, 11.233], [8.324, 0.577, 10.375], [8.797, 4.752, 7.496], [4.076, 0.114, 12.492], [0.895, 5.748, 9.692], [2.145, 7.383, 7.925], [10.11, 0.345, 8.618], [6.682, 5.196, 10.886], [8.518, 8.601, 9.77], [3.488, 3.392, 9.78], [0.971, 0.713, 7.855], [4.201, 2.12, 5.859], [4.209, 0.537, 5.497], [8.827, 8.846, 5.95], [3.906, 2.863, 12.339], [8.761, 10.104, 9.148], [0.707, 1.694, 6.572], [6.186, 9.282, 5.93], [2.077, 8.446, 6.693], [9.853, 7.606, 6.26], [4.667, 9.713, 6.318], [3.823, 1.524, 13.265], [2.117, 8.771, 12.283], [7.047, 6.796, 11.161], [6.858, 4.866, 9.31], [0.854, 7.152, 8.89], [7.274, 4.854, 13.765], [7.365, 2.613, 7.564], [5.145, 4.884, 11.196], [4.688, 10.034, 7.907], [3.47, 9.634, 10.166], [3.356, 6.357, 14.878], [0.751, 8.307, 10.055], [1.667, 0.703, 11.615], [10.065, 7.369, 7.887], [2.804, 2.816, 5.286], [7.881, 3.848, 8.482], [5.702, 0.552, 10.155], [6.932, 0.446, 11.196], [1.689, 9.894, 7.297], [1.978, 3.761, 7.563], [0.321, 4.056, 11.818], [5.038, 4.727, 16.19], [3.549, 8.567, 6.017], [7.71, 10.076, 7.954], [2.786, 10.091, 11.565], [1.044, 5.339, 11.314], [2.926, 2.761, 8.432], [8.186, 3.61, 5.268], [1.425, 3.113, 6.178], [5.799, 8.452, 9.569], [7.11, 8.232, 10.47], [6.914, 9.36, 11.695], [4.936, 6.076, 15.285], [7.49, 4.585, 12.181], [7.0, 1.484, 12.404], [0.627, 8.224, 11.707], [9.304, 6.249, 5.524], [7.235, 2.443, 5.942], [7.643, 9.903, 6.343], [7.726, 0.898, 5.652], [8.754, 3.209, 9.614], [2.664, 5.158, 11.575], [0.268, 4.088, 5.607], [0.856, 7.983, 5.709], [8.623, 4.457, 23.439], [7.2, 7.999, 19.468], [2.079, 2.704, 23.063], [9.42, 4.918, 16.47], [8.621, 0.958, 23.434], [0.607, 9.706, 21.677], [9.994, 7.955, 21.964], [4.475, 0.944, 19.829], [4.689, 9.716, 17.864], [0.605, 2.707, 21.675], [5.869, 7.987, 17.924], [5.812, 5.662, 13.943], [9.633, 2.56, 17.893], [3.33, 9.712, 21.479], [1.987, 7.979, 19.725], [2.08, 9.705, 23.065], [2.08, 6.204, 23.058], [7.33, 6.205, 23.066], [4.375, 2.556, 17.853], [2.958, 2.716, 19.35], [4.746, 7.957, 21.961], [3.158, 9.721, 19.346], [3.374, 7.957, 23.431], [8.355, 9.678, 19.441], [8.598, 6.248, 19.308], [7.242, 9.979, 17.461], [7.326, 2.704, 23.063], [9.746, 8.062, 19.865], [8.317, 2.746, 19.35], [0.303, 4.247, 17.783], [0.931, 0.956, 23.491], [2.48, 7.011, 17.512], [3.374, 4.454, 23.429], [9.993, 0.955, 21.963], [0.455, 0.903, 18.074], [6.182, 7.959, 23.491], [5.856, 2.704, 21.673], [4.503, 8.06, 19.781], [9.734, 0.867, 19.777], [5.003, 6.22, 18.241], [5.771, 0.952, 18.26], [3.332, 6.207, 21.475], [8.68, 8.426, 15.46], [5.858, 6.207, 21.676], [4.741, 0.954, 21.963], [0.933, 4.458, 23.489], [7.519, 0.333, 14.89], [8.581, 9.706, 21.48], [7.329, 9.705, 23.063], [9.992, 4.456, 21.964], [8.624, 7.955, 23.437], [5.646, 4.256, 18.1], [0.933, 7.953, 23.49], [3.26, 6.289, 19.354], [0.672, 8.061, 18.215], [1.768, 9.773, 17.779], [9.659, 9.508, 17.861], [1.938, 0.962, 19.616], [7.271, 4.641, 19.252], [8.58, 6.205, 21.481], [0.608, 6.205, 21.669], [6.181, 4.455, 23.488], [7.17, 0.894, 19.677], [9.696, 4.346, 19.788], [4.745, 4.455, 21.959], [6.18, 0.955, 23.49], [3.327, 2.701, 21.476], [3.372, 0.957, 23.439], [4.472, 4.322, 19.802], [8.578, 2.709, 21.479], [2.047, 4.589, 19.112], [5.86, 9.706, 21.67], [6.815, 1.751, 14.13], [0.74, -0.104, 13.954], [1.648, 2.507, 17.644], [10.403, 6.222, 18.359], [1.569, 4.724, 16.196], [7.023, 8.183, 13.798], [2.551, 1.46, 14.22], [6.888, 2.608, 17.81], [7.346, 3.387, 14.496], [8.632, 10.033, 16.231], [1.949, 6.374, 15.95], [8.252, 6.03, 14.39], [5.582, 7.447, 15.874], [9.015, 6.565, 15.976], [3.182, 3.072, 15.756], [10.046, 0.568, 16.03], [5.077, 1.719, 14.386], [7.863, 6.835, 17.389], [0.428, 7.332, 15.926], [10.378, 2.132, 10.757]]}, "run_times": ["melt and quench of 2 cells with the learned potential PET-MAD, 64 runs (164 atoms): 3,518 to 6,139 s each on 4 vCPUs (AMD EPYC).", "r²SCAN relaxation, 128 runs (164 atoms): 112 to 991 s each on 16 vCPUs (AMD EPYC, Intel Xeon).", "HSE06 single point, 4 runs (164 atoms): 433 to 729 s each on 16 vCPUs (AMD EPYC, Intel Xeon)."]}